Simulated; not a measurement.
{"formula": "Sc3Pd4Ge4", "space_group": "Immm", "property": "relaxed structure and formation energy", "method": {"name": "r²SCAN", "program": "dft", "known_error": "On alloys and other crystals with few anions or none in our tests, it missed measured formation enthalpies by 0.05 eV per atom and volumes by 1.5% on average. Its competing phases and elements may have used any of our builds. Put on one zero, their energies agreed within 0.13 meV per atom in nine of ten, but about one magnetic run in fifty ended in another state."}, "notes": ["A learned potential took the relaxation's first steps, and DFT finished it. No distortion of lower symmetry was looked for, except any that an order of spins or orbitals brings, so the crystal may be unstable against one.", "The hull is built from a list of measured and predicted phases of these elements, in the same method. Most of those were relaxed by a learned potential and then loosely by DFT, which in a few left the potential's cell as it was.", "In our tests the cohesive energies of 22 transition metals missed by 0.4 eV per atom on average, and a compound carries its elements' errors in proportion.", "The states at the Fermi level are averaged over about 0.1 eV.", "A label such as Sc1 counts that element's sites, in the structure's order.", "The formation energy is relative to hcp Sc (ferromagnetic in r²SCAN, unlike the real metal; the moments lower that metal by about 40 meV per Sc atom), fcc Pd (ferromagnetic in r²SCAN, unlike the real metal; the moments lower that metal by about 10 meV per Pd atom) and diamond Ge.", "Our list of phases has no other structure of this formula, so none was compared."], "values": {"formation_energy_eV_per_atom": -0.863, "energy_above_hull_meV_per_atom": 9, "cohesive_energy_eV_per_atom": 4.86, "band_gap_eV": 0.0, "states_at_fermi_level_per_eV_per_atom": 0.55, "unenhanced_sommerfeld_coefficient_mJ_per_K2_per_mol_of_atoms": 1.3, "density_g_per_cm3": 7.51, "volume_Å3_per_atom": 17.1, "magnetic_order": "none", "dimensions_of_bonding": 3, "is_polar": false, "nearest_neighbours_Å": {"Pd–Ge": 2.47, "Sc–Ge": 2.91}, "neighbours": {"Sc1": "6 Ge (2 at 2.95 and 4 at 2.97 Å) and 8 Pd at 3.39 Å", "Sc2": "6 Ge at 2.91 Å, 6 Pd (4 at 2.97 and 2 at 3.06 Å) and 1 Sc at 3.31 Å", "Pd": "4 Ge (1 at 2.47 and 3 at 2.52 Å), 3 Pd (1 at 2.82 and 2 at 2.93 Å) and 5 Sc (2 at 2.97, 1 at 3.06 and 2 at 3.39 Å)", "Ge1": "2 Pd at 2.47 Å, 1 Ge at 2.61 Å and 6 Sc (4 at 2.91 and 2 at 2.97 Å)", "Ge2": "6 Pd at 2.52 Å and 3 Sc (2 at 2.91 and 1 at 2.95 Å)"}, "lowest_mixture_of_other_formulas": [{"formula": "ScPdGe", "space_group": "P-62m", "share_of_atoms": 0.818, "formation_energy_eV_per_atom": -0.973, "structure_is_from": "the Materials Project"}, {"formula": "PdGe", "space_group": "Pnma", "share_of_atoms": 0.182, "formation_energy_eV_per_atom": -0.418, "structure_is_from": "the Materials Project"}], "energy_above_that_mixture_meV_per_atom": 9}, "structure": {"cell": {"a": 4.007, "b": 6.991, "c": 13.428}, "sites": [["Sc", "2a", 0, 0, 0], ["Sc", "4j", 0.5, 0, 0.3769], ["Pd", "8l", 0, 0.2983, 0.3255], ["Ge", "4h", 0, 0.1865, 0.5], ["Ge", "4i", 0, 0, 0.22]], "relaxed_in": "r²SCAN", "before_relaxation": {"source": "a calculated one from the Alexandria database", "space_group": "Immm", "cell": {"a": 4.029, "b": 7.044, "c": 13.514}, "sites": [["Sc", "2a", 0, 0, 0], ["Sc", "4j", 0.5, 0, 0.3773], ["Pd", "8l", 0, 0.2982, 0.3258], ["Ge", "4h", 0, 0.1863, 0.5], ["Ge", "4i", 0, 0, 0.2198]]}}, "notes_on_the_results": {"notes": ["The relaxed crystal is itself among the listed phases, one built by analogy with a form of Sc₃Ni₄Ge₄.", "No lower state came from starting with parallel or opposed spins."]}, "run_times": {"relaxation_and_ground_state": ["The learned potential PET-MAD, first guess at the structure, which DFT may not use (11 atoms): 14 s on 4 vCPUs (AMD EPYC).", "r²SCAN single point, 8 runs (11 atoms): from 12 s (48 k-points, spin-polarised) to 27 s (192 k-points, spin-polarised, light settings) on 4 vCPUs (AMD EPYC), summing to 2.5 min.", "r²SCAN single point, 4 runs (22 atoms, spin-polarised, light settings): from 19 s (96 k-points) to 30 s (144 k-points) on 16 vCPUs (AMD EPYC), summing to 96 s.", "r²SCAN relaxation (11 atoms, 192 k-points, 4 steps): 9 s on 16 vCPUs (Intel Xeon).", "r²SCAN single point with band energies (11 atoms, 240 k-points, bands at 193 k-points): 15 s on 16 vCPUs (AMD EPYC).", "Together these used 43 vCPU-minutes."]}}